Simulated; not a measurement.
{"formula": "Na2BeSi2O6", "space_group": "Fdd2", "property": "effective masses", "method": {"name": "r²SCAN without spin–orbit coupling or phonons, as the bare bands' conductivity masses, averaged over each edge's carriers at 300 K", "program": "The DFT code and BoltzTraP2 26.3.1", "known_error": "We have no test on bands as narrow as its holes', whose masses depend strongly on the functional, and whose real carriers often hop as small polarons, while in our tests the electrons' masses of 12 semiconductors were 8% off HSE06's."}, "notes": ["A carrier's mass is the harmonic mean over directions.", "The distance to the next band is the least at one k-point, among the states within 0.1 eV of the edge.", "Values are capped at 50 mₑ. A heavier mass is only rough, and the interpolation's noise can make it far too light.", "Coordinates of k are in the reciprocal axes of the conventional cell.", "The remaining notes are on the crystal's structure and ground state.", "The gap in r²SCAN is typically 20 to 30% too narrow, by our tests."], "structure": {"cell": {"a": 6.862, "b": 21.077, "c": 21.066}, "sites": [["Na", "8a", 0, 0, 0], ["Na", "8a", 0, 0, 0.3711], ["Na", "16b", 0.0057, 0.1736, 0.89], ["Na", "16b", 0.0103, 0.158, 0.5247], ["Be", "8a", 0, 0, 0.2252], ["Be", "16b", 0.0153, 0.1681, 0.685], ["Si", "8a", 0, 0, 0.5191], ["Si", "8a", 0, 0, 0.8593], ["Si", "16b", 0.0059, 0.1839, 0.3717], ["Si", "16b", 0.0114, 0.1498, 0.035], ["O", "16b", 0.0447, 0.4011, 0.5923], ["O", "16b", 0.0478, 0.4386, 0.3128], ["O", "16b", 0.0497, 0.4377, 0.9788], ["O", "16b", 0.0597, 0.2635, 0.8164], ["O", "16b", 0.061, 0.2677, 0.1496], ["O", "16b", 0.0676, 0.2236, 0.4332], ["O", "16b", 0.0784, 0.0552, 0.273], ["O", "16b", 0.0812, 0.1157, 0.6307], ["O", "16b", 0.0817, 0.1098, 0.9749]], "relaxed_in": "r²SCAN", "starting_structure": "a measured one from the Crystallography Open Database"}, "values": {"electron_mass_mₑ": 0.51, "electron_masses_by_direction_mₑ": {"along a": 0.5, "along b": 0.51, "along c": 0.52}, "electron_density_of_states_mass_mₑ": 0.51, "effective_density_of_conduction_states_at_300_K_per_cm3": 9e+18, "conduction_bottom_at": "Γ", "distance_to_the_next_conduction_band_eV": 1.28, "hole_mass_mₑ": 19, "hole_masses_by_direction_mₑ": {"along b": 13, "along a": 15, "along c": "over 50"}, "hole_density_of_states_mass_mₑ": 19, "effective_density_of_valence_states_at_300_K_per_cm3": 2e+21, "valence_top_at": "near k = (0.29, 0, 0)", "distance_to_the_next_valence_band_eV": 0.0}, "ground_state": {"method": "r²SCAN", "program": "dft", "energy_above_hull_meV_per_atom": 0, "magnetic_order": "none"}, "notes_on_the_results": {"notes": ["The valence band comes within 0.02 eV of its top at Γ too.", "Holes, whose edge lies at a point near k = (0.29, 0, 0): 13.1 mₑ along b, 15.0 along a and 72 along c, with a harmonic mean of 19.2. Their band comes within 0.02 eV of that edge at Γ, where the gap counts as direct. Their density-of-states mass, with all bands and valleys, is 18.8 mₑ. At the edge's own wavevector, the next band lies 0.06 eV lower. Among the states within 0.1 eV of the edge, that vertical distance falls to zero."]}, "run_times": {"this_property": ["r²SCAN single point with band energies, 6 runs (66 atoms, 24 k-points): from 18 s (bands at 1 k-point) to 5.2 min (bands at 320 k-points) on 16 vCPUs (AMD EPYC), summing to 14 min.", "BoltzTraP2, band interpolation and Boltzmann transport (66 atoms, 17 bands, 243 irreducible k-points): 5 s on 4 vCPUs (Intel Xeon).", "Together these used 3.8 vCPU-hours."]}}